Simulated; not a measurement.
{"formula": "B13C2", "space_group": "R-3m", "property": "dilute substitutional solute", "of": {"solute": "Al"}, "method": {"name": "r²SCAN supercell, relaxed in a fixed cell and corrected for its strain", "program": "dft", "known_error": "In pure non-magnetic metals, plain r²SCAN missed 22 measured heats of solution by 0.13 eV on average and up to 0.5, 32 changes of volume by 0.6 Å³ and up to 3.8, with transition metals' the worst, and 18 bindings with a vacancy by 0.07 eV and up to 0.2, and all three heats at saturation were 0.3 to 0.7 eV too high; no compound was checked."}, "notes": ["One atom of Al took the place of one of C or B in a supercell of 105 atoms that repeats every 9.5 Å, and the atoms were relaxed in the fixed cell. Each of four unlike sites was calculated.", "No site between the atoms was calculated. Each relaxation kept its starting symmetry, so a lower form with less would have been missed. Zero-point motion and the entropy of vibrations are left out.", "An element's sites are numbered in the order in which the structure lists them."], "structure": {"cell": {"a": 5.646, "c": 12.091}, "sites": [["B", "3a", 0, 0, 0], ["B", "18h", 0.1054, 0.8946, 0.3868], ["B", "18h", 0.1616, 0.8384, 0.1418], ["C", "6c", 0, 0, 0.1189]], "relaxed_in": "r²SCAN", "starting_structure": "a calculated one from the Materials Project"}, "values": {"replaces": "C", "heat_of_solution_from_its_element_eV": -0.74, "chemical_potential_of_the_replaced_atom_for_that_heat_from_its_element_eV": -0.69, "heat_of_solution_at_saturation_eV": -0.38, "change_of_volume_Å3_per_solute_atom": -0.8}, "ground_state": {"method": "r²SCAN", "program": "dft", "energy_above_hull_meV_per_atom": 0, "magnetic_order": "none"}, "notes_on_the_results": {"notes": ["Its heat of solution on C is −0.74 eV, counted from fcc Al (space group Fm-3m), so dissolving it gives off heat. That is for the growth of the host that favours the solute most, with a chemical potential, counted from the element at 0 K, of −0.69 eV for C, in equilibrium with elemental B. It would be 0.19 eV on B1, 1.36 eV on B3 and 1.82 eV on B2, in the growth that favours each. So those differences aren't site preferences. In a growth in which the host is poorest in C, the Al prefers the site of C to that of B1 by 0.95 eV. In a growth in which the host is poorest in B, the Al prefers the site of C to that of B1 by 0.79 eV. At saturation the heat on C is −0.38 eV, with chemical potentials, counted from the elements at 0 K, of −0.25 eV for Al and −0.58 eV for C, in equilibrium with solid Al₃B₂₈ (structure by analogy) and solid AlB₁₂C₂ (structure by analogy). That heat depends on how stable solid Al₃B₂₈ and solid AlB₁₂C₂ really are, for which only a predicted structure was used. With little or no cost even then, it may dissolve far beyond the dilute limit, or form a compound that isn't listed.", "Relaxing moves the nearest atoms: 4 B by between 0.69 Å inwards and 0.08 Å outwards. By the cell's stress and the host's bulk modulus, each atom of Al would shrink the crystal by 0.8 Å³, or 10% of a mean atom's volume. No moment was put on the solute."]}, "run_times": {"this_property": ["Choice of a supercell: 1 s on 16 vCPUs (AMD EPYC).", "r²SCAN single point, 7 runs: from 25 s (15 atoms, 1,232 k-points) to 4.0 min (105 atoms, 176 k-points) on 16 vCPUs (AMD EPYC), summing to 12 min.", "r²SCAN relaxation in a fixed cell, 8 runs (105 atoms, 3×3×3 k-mesh): from 17 s (5 steps) to 2.5 min (18 steps) on 16 vCPUs (AMD EPYC), summing to 8.0 min.", "Together these used 5.3 vCPU-hours.", "Its runs, timed or not, include those on the perfect crystal, but not any shared ones behind its elements' energies and its competing phases."]}}